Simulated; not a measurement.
{"formula": "YCu2Br6", "space_group": "C2/c", "property": "electric field gradients and quadrupole couplings", "method": {"name": "r²SCAN+U+rVV10 (U = 3 eV on Cu)", "program": "dft", "known_error": "In our tests on 74 crystals, none a known magnet or with a U, 83 quadrupole couplings lay typically 10% from the measured ones, but small ones can be far off, and in four salts with nearly degenerate d orbitals Fe's Mössbauer splittings were mostly 1.6 to 3 times too large."}, "notes": ["The gradients are for atoms at rest. Vzz is the tensor's principal value of largest size. A coupling is the size of eQVzz/h, for the isotope's tabulated quadrupole moment Q (Stone, IAEA, INDC(NDS)-0833, 2021). A site's number counts its element's sites in the structure's order.", "The gradients are those of the magnetic state, whose order, uneven filling of the orbitals or slight distortion can give a site a gradient or an asymmetry that the structure's symmetry forbids. Where it makes a site's atoms differ, the largest is given. An NQR line leaves out the hyperfine field of that order, which would split it.", "The remaining notes are on the crystal's structure and ground state.", "r²SCAN+U+rVV10 can choose the wrong magnetic order, or give one to a crystal that really has none."], "caution": "Some of these results are doubtful; see the notes after them.", "values": {"sites": {"Y": {"Vzz_1e21_V_per_m2": -2.0, "asymmetry": 0.81}, "Cu": {"Vzz_1e21_V_per_m2": -5.08, "asymmetry": 0.75, "Vzz_axis": "at 69° to its shortest bond (to Br)", "isotope": "63Cu", "quadrupole_coupling_size_MHz": 27.0, "highest_NQR_line_MHz": 14.7}, "Br1": {"Vzz_1e21_V_per_m2": -18.4, "asymmetry": 0.79, "isotope": "79Br", "quadrupole_coupling_size_MHz": 138, "highest_NQR_line_MHz": 75.6}, "Br2": {"Vzz_1e21_V_per_m2": 19.3, "asymmetry": 0.96, "isotope": "79Br", "quadrupole_coupling_size_MHz": 144, "highest_NQR_line_MHz": 82.3}, "Br3": {"Vzz_1e21_V_per_m2": -11.3, "asymmetry": 0.26, "isotope": "79Br", "quadrupole_coupling_size_MHz": 84.4, "highest_NQR_line_MHz": 42.7}}}, "structure": {"cell": {"a": 14.364, "b": 12.595, "c": 6.675, "beta": 119.52}, "sites": [["Y", "4e", 0, 0.093, 0.25], ["Cu", "8f", 0.0753, 0.413, 0.1834], ["Br", "8f", 0.1152, 0.4146, 0.61], ["Br", "8f", 0.131, 0.2362, 0.1864], ["Br", "8f", 0.1301, 0.0692, 0.7207]], "relaxed_in": "r²SCAN+U+rVV10 (U = 3 eV on Cu)", "starting_structure": "a calculated one from the Alexandria database"}, "ground_state": {"method": "r²SCAN+U+rVV10", "program": "dft", "energy_above_hull_meV_per_atom": 56, "magnetic_order": "antiferromagnetic"}, "notes_on_the_results": {"notes": ["By Löwdin's projections, Cu's d orbitals hold 9.72 electrons, and dxy + dx²−y² − (dxz + dyz)/2 − dz² is −0.22, with z along the axis of Vzz. These counts move charge from anions to cations, so they compare only between sites with like neighbours, and to about 0.03 electron. A positive imbalance makes Vzz more positive, but uneven p orbitals, which aren't counted, often outweigh it.", "Where the asymmetry is near 1, Vzz's sign and axis say little.", "The remaining notes are on the crystal's structure and ground state.", "The crystal's relaxation moved far from the starting structure.", "The electrons with a U may settle in several states, and this is the lowest that a search found in this cell.", "Where a spin is spread over several atoms, as here, the gap in r²SCAN+U+rVV10 was mostly from a tenth to nearly all of HSE06's in our tests."]}, "run_times": {"this_property": ["r²SCAN+U+rVV10 single point with electric field gradients (18 atoms, 81 k-points, spin-polarised): 74 s on 16 vCPUs (Intel Xeon).", "r²SCAN+U+rVV10 single point (18 atoms, 81 k-points, spin-polarised): 90 s on 16 vCPUs (Intel Xeon).", "Together these used 44 vCPU-minutes."]}}